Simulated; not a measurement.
{"formula": "Nb12Sn3Ge", "space_group": "Pmmm", "property": "electric field gradients and quadrupole couplings", "method": {"name": "r²SCAN", "program": "dft", "known_error": "In our tests on 74 crystals, 83 quadrupole couplings of various elements lay typically 10% from the measured ones, and within 25% four times in five, though small ones can be far off."}, "notes": ["The gradients are for atoms at rest. Vzz is the tensor's principal value of largest size. A coupling is the size of eQVzz/h, for the isotope's tabulated quadrupole moment Q (Stone, IAEA, INDC(NDS)-0833, 2021). A site's number counts its element's sites in the structure's order.", "Spin–orbit coupling is left out, which can move the gradients at and beside Sn. In our tests it moved some heavy elements' by next to nothing, and Bi's in Bi₂Se₃ by over half."], "caution": "Some of these results are doubtful; see the notes after them.", "values": {"sites": {"Nb1": {"Vzz_1e21_V_per_m2": 7.72, "asymmetry": 0.33, "Vzz_axis": "along a (towards a neighbouring Nb)", "isotope": "93Nb", "quadrupole_coupling_size_MHz": 59.7, "highest_NQR_line_MHz": 9.86}, "Nb2": {"Vzz_1e21_V_per_m2": 6.97, "asymmetry": 0.18, "Vzz_axis": "along a (towards a neighbouring Nb)", "isotope": "93Nb", "quadrupole_coupling_size_MHz": 53.9, "highest_NQR_line_MHz": 8.97}, "Nb3": {"Vzz_1e21_V_per_m2": 3.5, "asymmetry": 0.05, "Vzz_axis": "along c (towards a neighbouring Nb)", "isotope": "93Nb", "quadrupole_coupling_size_MHz": 27.0, "highest_NQR_line_MHz": 4.51}, "Nb4": {"Vzz_1e21_V_per_m2": 7.97, "asymmetry": 0.07, "Vzz_axis": "along c (towards a neighbouring Nb)", "isotope": "93Nb", "quadrupole_coupling_size_MHz": 61.7, "highest_NQR_line_MHz": 10.3}, "Nb5": {"Vzz_1e21_V_per_m2": 6.73, "asymmetry": 0.06, "Vzz_axis": "along b (towards a neighbouring Nb)", "isotope": "93Nb", "quadrupole_coupling_size_MHz": 52.0, "highest_NQR_line_MHz": 8.67}, "Sn1": {"Vzz_1e21_V_per_m2": 3.79, "asymmetry": 0.4}, "Sn2": {"Vzz_1e21_V_per_m2": 0.32, "asymmetry": 0.13}, "Ge": {"Vzz_1e21_V_per_m2": -2.28, "asymmetry": 0.26, "isotope": "73Ge", "quadrupole_coupling_size_MHz": 10.8, "highest_NQR_line_MHz": 1.79}}}, "structure": {"cell": {"a": 5.258, "b": 5.263, "c": 10.551}, "sites": [["Nb", "2i", 0.2457, 0, 0], ["Nb", "2j", 0.2592, 0, 0.5], ["Nb", "2r", 0, 0.5, 0.1263], ["Nb", "2r", 0, 0.5, 0.3795], ["Nb", "4v", 0.5, 0.2558, 0.2583], ["Sn", "1f", 0.5, 0.5, 0], ["Sn", "2q", 0, 0, 0.2505], ["Ge", "1h", 0.5, 0.5, 0.5]], "relaxed_in": "r²SCAN", "starting_structure": "a calculated one from the Alexandria database"}, "ground_state": {"method": "r²SCAN", "program": "dft", "energy_above_hull_meV_per_atom": 18, "magnetic_order": "none"}, "notes_on_the_results": {"notes": ["By Löwdin's projections, Nb1's d orbitals hold 4.40 electrons, and dxy + dx²−y² − (dxz + dyz)/2 − dz² is −0.05, with z along the axis of Vzz; Nb2's d orbitals hold 4.36 electrons, and dxy + dx²−y² − (dxz + dyz)/2 − dz² is −0.07, with z along the axis of Vzz; Nb4's d orbitals hold 4.37 electrons, and dxy + dx²−y² − (dxz + dyz)/2 − dz² is −0.11, with z along the axis of Vzz. These counts move charge from anions to cations, so they compare only between sites with like neighbours, and to about 0.03 electron. A positive imbalance makes Vzz more positive, but uneven p orbitals, which aren't counted, often outweigh it.", "At Sn1, Sn2 and Ge, a coarser mesh of k-points may change the gradient by up to a quarter, or by 0.04 × 10²¹ V/m² where it is small."]}, "run_times": {"this_property": ["r²SCAN single point with electric field gradients, 2 runs (16 atoms): 17 s (294 k-points) and 23 s (648 k-points) on 16 vCPUs (AMD EPYC).", "r²SCAN single point (16 atoms, 294 k-points): 18 s on 16 vCPUs (AMD EPYC).", "Together these used 15 vCPU-minutes."]}}